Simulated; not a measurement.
{"formula": "RbLiCdSe2", "space_group": "I-4m2", "property": "effective masses", "method": {"name": "r²SCAN+rVV10 without spin–orbit coupling or phonons, as the bare bands' conductivity masses, averaged over each edge's carriers at 300 K", "program": "The DFT code and BoltzTraP2 26.3.1", "known_error": "In our tests against HSE06 with spin–orbit coupling, r²SCAN's mean masses were 8% off for the electrons of 12 semiconductors and 13% off for the holes of nine, which were mostly too light."}, "notes": ["A carrier's mass is the harmonic mean over directions.", "The distance to the next band is the least at one k-point, among the states within 0.1 eV of the edge.", "The remaining notes are on the crystal's structure and ground state.", "The gap in r²SCAN+rVV10 is typically 20 to 30% too narrow, by our tests."], "values": {"electron_mass_mₑ": 0.22, "electron_density_of_states_mass_mₑ": 0.21, "effective_density_of_conduction_states_at_300_K_per_cm3": 2.5e+18, "conduction_bottom_at": "Γ", "distance_to_the_next_conduction_band_eV": 1.63, "hole_mass_mₑ": 0.91, "hole_masses_by_direction_mₑ": {"in the ab plane": 3.3, "along c": 0.37}, "hole_density_of_states_mass_mₑ": 1.7, "effective_density_of_valence_states_at_300_K_per_cm3": 5.7e+19, "valence_top_at": "Γ", "distance_to_the_next_valence_band_eV": 0.07}, "structure": {"cell": {"a": 4.308, "c": 14.207}, "sites": [["Rb", "2a", 0, 0, 0], ["Li", "2c", 0, 0.5, 0.25], ["Cd", "2d", 0, 0.5, 0.75], ["Se", "4e", 0, 0, 0.3591]], "relaxed_in": "r²SCAN+rVV10", "starting_structure": "a calculated one, made by putting other elements into a structure from the Materials Project or the Crystallography Open Database and relaxing it with the learned potential PET-OMat"}, "ground_state": {"method": "r²SCAN+rVV10", "program": "dft", "energy_above_hull_meV_per_atom": 0, "magnetic_order": "none"}, "run_times": {"this_property": ["r²SCAN+rVV10 single point with band energies, 3 runs (5 atoms, 64 k-points): from 9 s (bands at 48 k-points) to 18 s (bands at 120 k-points) on 4 vCPUs (AMD EPYC), summing to 40 s.", "r²SCAN+rVV10 single point with band energies, 3 runs (5 atoms, 64 k-points): from 9 s (bands at 320 k-points) to 10 s (bands at 248 k-points) on 16 vCPUs (Intel Xeon), summing to 28 s.", "BoltzTraP2, band interpolation and Boltzmann transport (5 atoms, 4 bands, 546 irreducible k-points): 17 s on 4 vCPUs (AMD EPYC).", "Together these used 11 vCPU-minutes."]}}